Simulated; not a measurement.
{"formula": "MnScF5", "space_group": "C2/c", "property": "band gap", "method": {"name": "HSE06, without phonons or spin–orbit coupling", "program": "dft"}, "notes": ["HSE06's band edges were sought on its k-mesh, at points where the ground state's bands lie at or near their edges, and where its own levels pointed to a narrower gap. So a place that symmetry doesn't fix is usually taken from those bands, and is only rough.", "Excitations within a partly filled d shell can absorb light far below this gap.", "Coordinates of k are in the reciprocal axes of the conventional cell.", "The remaining notes are on the crystal's structure and ground state.", "r²SCAN+U can choose the wrong magnetic order, or give one to a crystal that really has none."], "structure": {"cell": {"a": 8.868, "b": 6.446, "c": 7.732, "beta": 116.11}, "sites": [["Mn", "4e", 0, 0.4698, 0.25], ["Sc", "4a", 0, 0, 0], ["F", "4e", 0, 0.1072, 0.25], ["F", "8f", 0.0245, 0.3026, 0.9579], ["F", "8f", 0.2467, 0.0431, 0.6349]], "relaxed_in": "r²SCAN+U (U = 1.7 eV on Mn)", "starting_structure": "a calculated one from the Alexandria database"}, "values": {"band_gap_eV": 5.85, "gap_type": "indirect, but nearly direct", "valence_top_at": "near k = (0.68, 0, −0.6)", "conduction_bottom_at": "Γ", "least_direct_gap_eV": 5.87, "least_direct_gap_at": "Γ", "sizes_of_the_largest_moments_within_atomic_spheres_μB": {"Mn": 4.18}}, "ground_state": {"method": "r²SCAN+U", "program": "dft", "energy_above_hull_meV_per_atom": 42, "band_gap_eV": 4.53, "magnetic_order": "antiferromagnetic"}, "notes_on_the_results": {"on_the_method": {"known_error": "We have no test on such salts of divalent manganese, and in our tests on ten ionic halides without moments, to which it gave 4 to 6 eV, HSE06 was 1.1 to 2.6 eV narrower than the measured band gap."}}, "run_times": {"this_property": ["HSE06 single point with band energies (14 atoms, 32 k-points, bands at 3 k-points, spin-polarised): 43 s on 16 vCPUs (AMD EPYC)."]}}